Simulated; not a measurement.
{"formula": "TiVMoAl", "space_group": "F-43m", "property": "Bader charges", "method": {"name": "r²SCAN, with Bader's analysis of the density", "program": "our DFT code", "known_error": "In our tests on over 100 crystals, our DFT code's and VASP's mean charges of an element differed by 0.01 e in the median, and by about 0.3 e at most, in perchlorates, where our DFT code's match a calculation with all the electrons."}, "notes": ["A Bader charge is not an oxidation state: in a salt it's usually smaller, and in an alloy it also counts how the atoms share the space.", "Our own script averages the atoms' charges, and gives any maximum of the density on a bond between two like atoms of a non-metal or metalloid to those atoms.", "Electrons between the atoms, as in an electride, count as an atom's unless the density has a maximum there.", "The remaining notes are on the crystal's structure and ground state.", "r²SCAN can give a metal moments that are too large, or that the real one lacks, and can choose the wrong order."], "values": {"mean_charges_e": {"Ti": 1.09, "V": 0.43, "Mo": -1.26, "Al": -0.26}, "mean_basin_volumes_Å3": {"Ti": 10.7, "V": 12.8, "Mo": 21.8, "Al": 15.2}}, "structure": {"cell": {"a": 6.231}, "sites": [["Ti", "4a", 0, 0, 0], ["V", "4b", 0.5, 0.5, 0.5], ["Mo", "4c", 0.25, 0.25, 0.25], ["Al", "4d", 0.75, 0.75, 0.75]], "relaxed_in": "r²SCAN", "starting_structure": "a calculated one from the Alexandria database"}, "ground_state": {"method": "r²SCAN", "program": "our DFT code", "energy_above_hull_meV_per_atom": 28, "magnetic_order": "ferrimagnetic"}, "run_times": {"this_property": ["Our DFT code, r²SCAN single point with Bader charges (4 atoms, 15×15×15 k-mesh, spin-polarised): 57 s on 4 vCPUs (AMD EPYC)."]}}